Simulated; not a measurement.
{"material": "amorphous Ge₀.₉Sc₀.₁O₁.₄₂N₀.₃₅ on 4H-SiC", "family": "amorphous insulators on GaN and silicon carbide", "design": {"channel": "4H-SiC", "host": "Ge", "guest": "Sc", "share": 0.1, "nitrogen": 0.2}, "what": "one periodic stack of amorphous Ge₀.₉Sc₀.₁O₁.₄₂N₀.₃₅ and 4H-SiC(0001), with two interfaces", "formula": "Sc4C120Ge36H24N16O66Si120", "method": "Quenched from the melt with the learned potential PET-MAD, and partly relaxed in r²SCAN with the channel's inner planes held. The barriers use this stack's line-up, HSE06 edges for the channel, and dielectric-dependent PBE0 edges for the vibrating glass. The channel is two mirrored halves, whose backs are capped with hydrogen and face each other across a gap.", "check_against_measurements": {"summary": "Barriers for holes were compared with 18 photoemission values from three groups, mostly of simple oxides on GaN. A change of insulator within one group's values was 0.63 eV off, against 1.03 eV for predicting no change, but among the metal oxides alone it was hardly better than predicting no change. Barriers for electrons failed the same check (1.6 eV off, no better than no change), and oxynitrides, the interface's own dipole and the other properties are unchecked.", "properties": {"barrier for holes": {"bar": "missed, with an error in a change of 0.63 eV, where 0.5 was allowed and predicting no change gives 1.03", "least_change_taken_as_resolved": "0.65 eV"}}, "failed": {"barrier for electrons": "an error in a change of 1.63 eV, against a bar of 0.50 and 1.60 for predicting no change"}}, "known_limit": "Against 12 measured cases on GaN and SiC, ten of this method's conduction edges were within about 0.8 eV, as often high as low. MgO's was about 3 eV too low, and that of an oxide of Al and Ti 1.5 eV too high. So a change in the barrier for electrons between insulators was no better than predicting none.", "caveats": ["By our own rule, a cell is partly crystallised if its cations' strongest Bragg peak is over half a perfect crystal's. Glassy ones have 0.15 to 0.4 of it, and some lie between.", "The hybrid's gaps of these glasses can miss those of real films by about 2 eV either way. Silica's is 9.9 eV against a measured 8.9 (Afanas'ev and Stesmans, 2000), and MgO's barriers on GaN are 2.3 eV for holes and 0.1 for electrons, against a measured 1.2 and 2.8 (Supardan and colleagues, 2019)."], "quench_ps": 14.1, "partly_crystallised": false, "strongest_bragg_peak_of_the_cations": 0.246, "barriers_ev": {"electrons": -0.281, "holes": 2.288}, "r2scan_gap_at_one_k_point_ev": 1.364, "largest_force_left_ev_angstrom": 0.075, "structure_from_learned_potential": {"lattice_angstrom": [[9.228, 5.328, 0.0], [-9.228, 5.328, 0.0], [0.0, 0.0, 48.396]], "sites_fractional": [["Si", 0.9978, 0.5058, 0.5658], ["Si", 0.1657, 0.8357, 0.5656], ["Si", 0.9966, 0.0007, 0.5649], ["Si", 0.1602, 0.332, 0.5665], ["Si", 0.333, 0.6679, 0.5652], ["Si", 0.3303, 0.1656, 0.5687], ["Si", 0.4975, 0.4936, 0.5674], ["Si", 0.6641, 0.8361, 0.5669], ["Si", 0.5031, 0.002, 0.5669], ["Si", 0.6708, 0.337, 0.566], ["Si", 0.8344, 0.6776, 0.5678], ["Si", 0.8312, 0.1676, 0.5643], ["C", 0.1663, 0.669, 0.5527], ["C", 0.3349, 0.0026, 0.5544], ["C", 0.166, 0.1681, 0.5539], ["C", 0.3316, 0.4979, 0.5539], ["C", 0.4993, 0.8347, 0.5532], ["C", 0.4986, 0.3294, 0.5541], ["C", 0.6627, 0.6672, 0.5548], ["C", 0.83, 0.9999, 0.5523], ["C", 0.6661, 0.1689, 0.5527], ["C", 0.8327, 0.5075, 0.5537], ["C", 0.9998, 0.8361, 0.5525], ["C", 0.9969, 0.3359, 0.5526], ["Si", 0.1664, 0.667, 0.5141], ["Si", 0.334, 0.0011, 0.5148], ["Si", 0.1671, 0.1672, 0.5146], ["Si", 0.3331, 0.4992, 0.5147], ["Si", 0.5, 0.8336, 0.5143], ["Si", 0.4992, 0.332, 0.5147], ["Si", 0.6658, 0.6667, 0.515], ["Si", 0.8325, 0.9996, 0.5138], ["Si", 0.6663, 0.167, 0.514], ["Si", 0.8333, 0.5018, 0.5145], ["Si", 0.9997, 0.8333, 0.5141], ["Si", 0.9995, 0.3338, 0.514], ["C", 0.1667, 0.5, 0.5013], ["C", 0.3333, 0.8333, 0.5013], ["C", 0.1667, 1.0, 0.5013], ["C", 0.3333, 0.3333, 0.5013], ["C", 0.5, 0.6667, 0.5013], ["C", 0.5, 0.1667, 0.5013], ["C", 0.6667, 0.5, 0.5013], ["C", 0.8333, 0.8333, 0.5013], ["C", 0.6667, 1.0, 0.5013], ["C", 0.8333, 0.3333, 0.5013], ["C", 0.0, 0.6667, 0.5013], ["C", 0.0, 0.1667, 0.5013], ["Si", 0.1667, 0.5, 0.4622], ["Si", 0.3333, 0.8333, 0.4622], ["Si", 0.1667, 1.0, 0.4622], ["Si", 0.3333, 0.3333, 0.4622], ["Si", 0.5, 0.6667, 0.4622], ["Si", 0.5, 0.1667, 0.4622], ["Si", 0.6667, 0.5, 0.4622], ["Si", 0.8333, 0.8333, 0.4622], ["Si", 0.6667, 1.0, 0.4622], ["Si", 0.8333, 0.3333, 0.4622], ["Si", 0.0, 0.6667, 0.4622], ["Si", 0.0, 0.1667, 0.4622], ["C", 0.1667, 0.6667, 0.4492], ["C", 0.3333, 0.0, 0.4492], ["C", 0.1667, 0.1667, 0.4492], ["C", 0.3333, 0.5, 0.4492], ["C", 0.5, 0.8333, 0.4492], ["C", 0.5, 0.3333, 0.4492], ["C", 0.6667, 0.6667, 0.4492], ["C", 0.8333, 0.0, 0.4492], ["C", 0.6667, 0.1667, 0.4492], ["C", 0.8333, 0.5, 0.4492], ["C", 0.0, 0.8333, 0.4492], ["C", 0.0, 0.3333, 0.4492], ["Si", 0.1667, 0.6667, 0.4102], ["Si", 0.3333, 0.0, 0.4102], ["Si", 0.1667, 0.1667, 0.4102], ["Si", 0.3333, 0.5, 0.4102], ["Si", 0.5, 0.8333, 0.4102], ["Si", 0.5, 0.3333, 0.4102], ["Si", 0.6667, 0.6667, 0.4102], ["Si", 0.8333, 0.0, 0.4102], ["Si", 0.6667, 0.1667, 0.4102], ["Si", 0.8333, 0.5, 0.4102], ["Si", 0.0, 0.8333, 0.4102], ["Si", 0.0, 0.3333, 0.4102], ["C", 1.0, 0.5, 0.3973], ["C", 0.1667, 0.8333, 0.3973], ["C", 0.0, 0.0, 0.3973], ["C", 0.1667, 0.3333, 0.3973], ["C", 0.3333, 0.6667, 0.3973], ["C", 0.3333, 0.1667, 0.3973], ["C", 0.5, 0.5, 0.3973], ["C", 0.6667, 0.8333, 0.3973], ["C", 0.5, 1.0, 0.3973], ["C", 0.6667, 0.3333, 0.3973], ["C", 0.8333, 0.6667, 0.3973], ["C", 0.8333, 0.1667, 0.3973], ["Si", 1.0, 0.5, 0.3581], ["Si", 0.1667, 0.8333, 0.3581], ["Si", 0.0, 0.0, 0.3581], ["Si", 0.1667, 0.3333, 0.3581], ["Si", 0.3333, 0.6667, 0.3581], ["Si", 0.3333, 0.1667, 0.3581], ["Si", 0.5, 0.5, 0.3581], ["Si", 0.6667, 0.8333, 0.3581], ["Si", 0.5, 1.0, 0.3581], ["Si", 0.6667, 0.3333, 0.3581], ["Si", 0.8333, 0.6667, 0.3581], ["Si", 0.8333, 0.1667, 0.3581], ["C", 0.1667, 0.6667, 0.3451], ["C", 0.3333, 0.0, 0.3451], ["C", 0.1667, 0.1667, 0.3451], ["C", 0.3333, 0.5, 0.3451], ["C", 0.5, 0.8333, 0.3451], ["C", 0.5, 0.3333, 0.3451], ["C", 0.6667, 0.6667, 0.3451], ["C", 0.8333, 0.0, 0.3451], ["C", 0.6667, 0.1667, 0.3451], ["C", 0.8333, 0.5, 0.3451], ["C", 0.0, 0.8333, 0.3451], ["C", 0.0, 0.3333, 0.3451], ["H", 0.1667, 0.6667, 0.323], ["H", 0.3333, 0.0, 0.323], ["H", 0.1667, 0.1667, 0.323], ["H", 0.3333, 0.5, 0.323], ["H", 0.5, 0.8333, 0.323], ["H", 0.5, 0.3333, 0.323], ["H", 0.6667, 0.6667, 0.323], ["H", 0.8333, 0.0, 0.323], ["H", 0.6667, 0.1667, 0.323], ["H", 0.8333, 0.5, 0.323], ["H", 0.0, 0.8333, 0.323], ["H", 0.0, 0.3333, 0.323], ["Si", 0.9971, 0.5016, 0.0021], ["Si", 0.1721, 0.8359, 0.9986], ["Si", 0.9991, 0.0023, 0.9985], ["Si", 0.1604, 0.3397, 0.9946], ["Si", 0.3355, 0.6713, 0.9995], ["Si", 0.3336, 0.1689, 0.9976], ["Si", 0.502, 0.5006, 0.9989], ["Si", 0.6652, 0.8326, 0.0016], ["Si", 0.5024, 0.0073, 0.9992], ["Si", 0.6676, 0.337, 0.0023], ["Si", 0.8342, 0.6689, 0.0004], ["Si", 0.8366, 0.1671, 0.0036], ["C", 0.1681, 0.6693, 0.013], ["C", 0.3342, 0.003, 0.0124], ["C", 0.1656, 0.1716, 0.01], ["C", 0.3341, 0.5016, 0.0105], ["C", 0.5008, 0.8382, 0.0128], ["C", 0.4988, 0.334, 0.0129], ["C", 0.6664, 0.6667, 0.0133], ["C", 0.8341, 0.9984, 0.0143], ["C", 0.6689, 0.1703, 0.0136], ["C", 0.8321, 0.5037, 0.0145], ["C", 0.0034, 0.8366, 0.0111], ["C", 0.0003, 0.336, 0.0138], ["Si", 0.1674, 0.6677, 0.052], ["Si", 0.3332, 0.0004, 0.0515], ["Si", 0.1665, 0.1682, 0.0504], ["Si", 0.333, 0.4995, 0.0507], ["Si", 0.4997, 0.8341, 0.0519], ["Si", 0.499, 0.3332, 0.0519], ["Si", 0.6662, 0.6662, 0.0521], ["Si", 0.834, 0.9994, 0.0527], ["Si", 0.6666, 0.1671, 0.0525], ["Si", 0.8329, 0.5007, 0.0528], ["Si", 0.0012, 0.8344, 0.0513], ["Si", 0.0012, 0.334, 0.0523], ["C", 0.1667, 0.5, 0.0649], ["C", 0.3333, 0.8333, 0.0649], ["C", 0.1667, 1.0, 0.0649], ["C", 0.3333, 0.3333, 0.0649], ["C", 0.5, 0.6667, 0.0649], ["C", 0.5, 0.1667, 0.0649], ["C", 0.6667, 0.5, 0.0649], ["C", 0.8333, 0.8333, 0.0649], ["C", 0.6667, 1.0, 0.0649], ["C", 0.8333, 0.3333, 0.0649], ["C", 0.0, 0.6667, 0.0649], ["C", 0.0, 0.1667, 0.0649], ["Si", 0.1667, 0.5, 0.1041], ["Si", 0.3333, 0.8333, 0.1041], ["Si", 0.1667, 1.0, 0.1041], ["Si", 0.3333, 0.3333, 0.1041], ["Si", 0.5, 0.6667, 0.1041], ["Si", 0.5, 0.1667, 0.1041], ["Si", 0.6667, 0.5, 0.1041], ["Si", 0.8333, 0.8333, 0.1041], ["Si", 0.6667, 1.0, 0.1041], ["Si", 0.8333, 0.3333, 0.1041], ["Si", 0.0, 0.6667, 0.1041], ["Si", 0.0, 0.1667, 0.1041], ["C", 0.1667, 0.6667, 0.1171], ["C", 0.3333, 0.0, 0.1171], ["C", 0.1667, 0.1667, 0.1171], ["C", 0.3333, 0.5, 0.1171], ["C", 0.5, 0.8333, 0.1171], ["C", 0.5, 0.3333, 0.1171], ["C", 0.6667, 0.6667, 0.1171], ["C", 0.8333, 0.0, 0.1171], ["C", 0.6667, 0.1667, 0.1171], ["C", 0.8333, 0.5, 0.1171], ["C", 0.0, 0.8333, 0.1171], ["C", 0.0, 0.3333, 0.1171], ["Si", 0.1667, 0.6667, 0.1561], ["Si", 0.3333, 0.0, 0.1561], ["Si", 0.1667, 0.1667, 0.1561], ["Si", 0.3333, 0.5, 0.1561], ["Si", 0.5, 0.8333, 0.1561], ["Si", 0.5, 0.3333, 0.1561], ["Si", 0.6667, 0.6667, 0.1561], ["Si", 0.8333, 0.0, 0.1561], ["Si", 0.6667, 0.1667, 0.1561], ["Si", 0.8333, 0.5, 0.1561], ["Si", 0.0, 0.8333, 0.1561], ["Si", 0.0, 0.3333, 0.1561], ["C", 1.0, 0.5, 0.169], ["C", 0.1667, 0.8333, 0.169], ["C", 0.0, 0.0, 0.169], ["C", 0.1667, 0.3333, 0.169], ["C", 0.3333, 0.6667, 0.169], ["C", 0.3333, 0.1667, 0.169], ["C", 0.5, 0.5, 0.169], ["C", 0.6667, 0.8333, 0.169], ["C", 0.5, 1.0, 0.169], ["C", 0.6667, 0.3333, 0.169], ["C", 0.8333, 0.6667, 0.169], ["C", 0.8333, 0.1667, 0.169], ["Si", 1.0, 0.5, 0.2081], ["Si", 0.1667, 0.8333, 0.2081], ["Si", 0.0, 0.0, 0.2081], ["Si", 0.1667, 0.3333, 0.2081], ["Si", 0.3333, 0.6667, 0.2081], ["Si", 0.3333, 0.1667, 0.2081], ["Si", 0.5, 0.5, 0.2081], ["Si", 0.6667, 0.8333, 0.2081], ["Si", 0.5, 1.0, 0.2081], ["Si", 0.6667, 0.3333, 0.2081], ["Si", 0.8333, 0.6667, 0.2081], ["Si", 0.8333, 0.1667, 0.2081], ["C", 0.1667, 0.6667, 0.2211], ["C", 0.3333, 0.0, 0.2211], ["C", 0.1667, 0.1667, 0.2211], ["C", 0.3333, 0.5, 0.2211], ["C", 0.5, 0.8333, 0.2211], ["C", 0.5, 0.3333, 0.2211], ["C", 0.6667, 0.6667, 0.2211], ["C", 0.8333, 0.0, 0.2211], ["C", 0.6667, 0.1667, 0.2211], ["C", 0.8333, 0.5, 0.2211], ["C", 0.0, 0.8333, 0.2211], ["C", 0.0, 0.3333, 0.2211], ["H", 0.1667, 0.6667, 0.2432], ["H", 0.3333, 0.0, 0.2432], ["H", 0.1667, 0.1667, 0.2432], ["H", 0.3333, 0.5, 0.2432], ["H", 0.5, 0.8333, 0.2432], ["H", 0.5, 0.3333, 0.2432], ["H", 0.6667, 0.6667, 0.2432], ["H", 0.8333, 0.0, 0.2432], ["H", 0.6667, 0.1667, 0.2432], ["H", 0.8333, 0.5, 0.2432], ["H", 0.0, 0.8333, 0.2432], ["H", 0.0, 0.3333, 0.2432], ["Ge", 0.7413, 0.3629, 0.8985], ["Ge", 0.4134, 0.9065, 0.8291], ["O", 0.9153, 0.0274, 0.75], ["O", 0.1126, 0.22, 0.6522], ["Ge", 0.5055, 0.931, 0.7703], ["Ge", 0.0673, 0.0597, 0.6696], ["O", 0.0035, 0.3439, 0.697], ["O", 0.7752, 0.6108, 0.7623], ["O", 0.5176, 0.0333, 0.9658], ["Ge", 0.0492, 0.4535, 0.6689], ["O", 0.7386, 0.0159, 0.9228], ["Ge", 0.0875, 0.6038, 0.8874], ["O", 0.0584, 0.8213, 0.7768], ["O", 0.833, 0.1481, 0.9695], ["N", 0.1379, 0.5966, 0.9226], ["O", 0.3439, 0.7236, 0.6889], ["O", 0.4445, 0.5111, 0.8593], ["O", 0.3425, 0.6888, 0.9658], ["Ge", 0.2125, 0.9778, 0.6239], ["O", 0.7651, 0.3459, 0.8182], ["Ge", 0.5965, 0.2299, 0.8346], ["O", 0.3416, 0.9665, 0.8551], ["O", 0.3723, 0.8913, 0.9203], ["O", 0.0777, 0.9901, 0.8498], ["O", 0.5006, 0.4511, 0.6533], ["O", 0.9301, 0.1202, 0.8201], ["O", 0.2395, 0.0558, 0.9007], ["O", 0.3246, 0.6614, 0.5989], ["O", 0.7446, 0.7435, 0.651], ["Ge", 0.228, 0.9769, 0.7812], ["O", 0.8226, 0.1607, 0.5987], ["O", 0.8416, 0.7068, 0.6011], ["N", 0.3101, 0.9292, 0.6497], ["O", 0.9843, 0.5342, 0.7815], ["N", 0.594, 0.1793, 0.9087], ["Ge", 0.8286, 0.1354, 0.7497], ["O", 0.9805, 0.5054, 0.9692], ["N", 0.1563, 0.0814, 0.7035], ["O", 0.0842, 0.7623, 0.8782], ["N", 0.6958, 0.0679, 0.7783], ["Ge", 0.8304, 0.4871, 0.8432], ["O", 0.9359, 0.8012, 0.7197], ["O", 0.5246, 0.0032, 0.6004], ["Ge", 0.1833, 0.9483, 0.8719], ["O", 0.5353, 0.2338, 0.6435], ["O", 0.8779, 0.3376, 0.9244], ["Ge", 0.9764, 0.9794, 0.7211], ["O", 0.1635, 0.8415, 0.5991], ["O", 0.907, 0.5158, 0.7242], ["O", 0.9724, 0.9929, 0.9639], ["O", 0.3007, 0.0606, 0.7494], ["Ge", 0.3825, 0.6372, 0.8622], ["Ge", 0.4881, 0.0753, 0.6613], ["Ge", 0.9895, 0.208, 0.6246], ["O", 0.8259, 0.6585, 0.9663], ["O", 0.6935, 0.8453, 0.8157], ["Ge", 0.2588, 0.7505, 0.9429], ["N", 0.9111, 0.3164, 0.6443], ["N", 0.1423, 0.3373, 0.6019], ["O", 0.4531, 0.2587, 0.824], ["N", 0.9054, 0.4709, 0.8756], ["Ge", 0.668, 0.0017, 0.6211], ["O", 0.198, 0.5988, 0.7418], ["O", 0.2145, 0.299, 0.8326], ["Ge", 0.4038, 0.3948, 0.8305], ["O", 0.6881, 0.346, 0.5999], ["N", 0.3757, 0.9482, 0.794], ["Ge", 0.8727, 0.8542, 0.6249], ["O", 0.6713, 0.8537, 0.6012], ["O", 0.2086, 0.8407, 0.7077], ["O", 0.4876, 0.7565, 0.773], ["O", 0.7947, 0.5037, 0.648], ["O", 0.4961, 0.4679, 0.6007], ["N", 0.6062, 0.0565, 0.8369], ["Ge", 0.3053, 0.7514, 0.7228], ["Ge", 0.6842, 0.566, 0.6625], ["O", 0.6736, 0.3463, 0.9674], ["Ge", 0.0934, 0.1168, 0.8249], ["Ge", 0.9166, 0.6507, 0.7865], ["Ge", 0.0099, 0.4826, 0.7485], ["O", 0.3422, 0.1685, 0.9644], ["N", 0.1397, 0.352, 0.9604], ["Ge", 0.2923, 0.0372, 0.7139], ["O", 0.6902, 0.5582, 0.6995], ["N", 0.3232, 0.1593, 0.6056], ["Ge", 0.8188, 0.6183, 0.7262], ["O", 0.1772, 0.0943, 0.7957], ["N", 0.004, 0.5171, 0.6013], ["Sc", 0.8207, 0.1481, 0.6822], ["O", 0.4549, 0.115, 0.6959], ["O", 0.6703, 0.8344, 0.9675], ["N", 0.0479, 0.9215, 0.6452], ["O", 0.5259, 0.5005, 0.9648], ["Ge", 0.7437, 0.0315, 0.8133], ["O", 0.8766, 0.6411, 0.8226], ["O", 0.7402, 0.1184, 0.7191], ["Ge", 0.6814, 0.505, 0.9513], ["Ge", 0.1702, 0.5148, 0.6136], ["Sc", 0.5595, 0.9618, 0.8984], ["Ge", 0.4615, 0.3265, 0.6254], ["Ge", 0.8404, 0.4158, 0.6232], ["O", 0.2118, 0.5352, 0.6486], ["Ge", 0.2253, 0.773, 0.6716], ["O", 0.4849, 0.5268, 0.8039], ["O", 0.6508, 0.3668, 0.8624], ["O", 0.1966, 0.5575, 0.8678], ["Sc", 0.6977, 0.1863, 0.9451], ["O", 0.4971, 0.7718, 0.8845], ["O", 0.9759, 0.3093, 0.7555], ["Ge", 0.0473, 0.4299, 0.9441], ["O", 0.1889, 0.8394, 0.9642], ["O", 0.4471, 0.9101, 0.7361], ["N", 0.6309, 0.0355, 0.6562], ["O", 0.0515, 0.624, 0.6708], ["Ge", 0.8136, 0.9871, 0.9523], ["O", 0.9024, 0.0099, 0.6898], ["O", 0.8488, 0.0247, 0.6371], ["N", 0.3942, 0.7264, 0.8289], ["Ge", 0.5178, 0.7053, 0.8055], ["O", 0.9886, 0.0025, 0.5984], ["O", 0.7064, 0.4917, 0.9165], ["Sc", 0.3719, 0.0821, 0.931]]}, "structure_after_r2scan": {"lattice_angstrom": [[9.228, 5.328, 0.0], [-9.228, 5.328, 0.0], [0.0, 0.0, 48.396]], "sites_fractional": [["Si", 0.9984, 0.5031, 0.5658], ["Si", 0.1666, 0.8335, 0.5655], ["Si", 0.9977, 0.9991, 0.5649], ["Si", 0.161, 0.3294, 0.5663], ["Si", 0.3332, 0.6657, 0.5652], ["Si", 0.3315, 0.1633, 0.5685], ["Si", 0.4979, 0.4921, 0.5672], ["Si", 0.6642, 0.8331, 0.5667], ["Si", 0.5032, 0.9994, 0.567], ["Si", 0.6701, 0.3351, 0.5661], ["Si", 0.8351, 0.6756, 0.5677], ["Si", 0.8313, 0.1648, 0.5644], ["C", 0.1665, 0.6668, 0.5528], ["C", 0.3354, 0.0002, 0.5543], ["C", 0.1669, 0.166, 0.5539], ["C", 0.3322, 0.4965, 0.5539], ["C", 0.4992, 0.8324, 0.5533], ["C", 0.4994, 0.3281, 0.554], ["C", 0.6635, 0.6651, 0.5547], ["C", 0.8307, 0.998, 0.5524], ["C", 0.6665, 0.1674, 0.5531], ["C", 0.8328, 0.5051, 0.5541], ["C", 0.0006, 0.8344, 0.5526], ["C", 0.9971, 0.3335, 0.5527], ["Si", 0.1664, 0.6666, 0.5141], ["Si", 0.3341, 0.0006, 0.5147], ["Si", 0.1672, 0.1667, 0.5145], ["Si", 0.3332, 0.499, 0.5146], ["Si", 0.4998, 0.8331, 0.5143], ["Si", 0.4995, 0.3316, 0.5146], ["Si", 0.6659, 0.6664, 0.5149], ["Si", 0.8326, 0.9993, 0.5138], ["Si", 0.6663, 0.1669, 0.5141], ["Si", 0.8333, 0.5013, 0.5145], ["Si", 0.9998, 0.8332, 0.5141], ["Si", 0.9994, 0.3333, 0.514], ["C", 0.1667, 0.5, 0.5013], ["C", 0.3333, 0.8333, 0.5013], ["C", 0.1667, 1.0, 0.5013], ["C", 0.3333, 0.3333, 0.5013], ["C", 0.5, 0.6667, 0.5013], ["C", 0.5, 0.1667, 0.5013], ["C", 0.6667, 0.5, 0.5013], ["C", 0.8333, 0.8333, 0.5013], ["C", 0.6667, 1.0, 0.5013], ["C", 0.8333, 0.3333, 0.5013], ["C", 0.0, 0.6667, 0.5013], ["C", 0.0, 0.1667, 0.5013], ["Si", 0.1667, 0.5, 0.4622], ["Si", 0.3333, 0.8333, 0.4622], ["Si", 0.1667, 1.0, 0.4622], ["Si", 0.3333, 0.3333, 0.4622], ["Si", 0.5, 0.6667, 0.4622], ["Si", 0.5, 0.1667, 0.4622], ["Si", 0.6667, 0.5, 0.4622], ["Si", 0.8333, 0.8333, 0.4622], ["Si", 0.6667, 1.0, 0.4622], ["Si", 0.8333, 0.3333, 0.4622], ["Si", 0.0, 0.6667, 0.4622], ["Si", 0.0, 0.1667, 0.4622], ["C", 0.1667, 0.6667, 0.4492], ["C", 0.3333, 0.0, 0.4492], ["C", 0.1667, 0.1667, 0.4492], ["C", 0.3333, 0.5, 0.4492], ["C", 0.5, 0.8333, 0.4492], ["C", 0.5, 0.3333, 0.4492], ["C", 0.6667, 0.6667, 0.4492], ["C", 0.8333, 0.0, 0.4492], ["C", 0.6667, 0.1667, 0.4492], ["C", 0.8333, 0.5, 0.4492], ["C", 0.0, 0.8333, 0.4492], ["C", 0.0, 0.3333, 0.4492], ["Si", 0.1667, 0.6667, 0.4102], ["Si", 0.3333, 0.0, 0.4102], ["Si", 0.1667, 0.1667, 0.4102], ["Si", 0.3333, 0.5, 0.4102], ["Si", 0.5, 0.8333, 0.4102], ["Si", 0.5, 0.3333, 0.4102], ["Si", 0.6667, 0.6667, 0.4102], ["Si", 0.8333, 0.0, 0.4102], ["Si", 0.6667, 0.1667, 0.4102], ["Si", 0.8333, 0.5, 0.4102], ["Si", 0.0, 0.8333, 0.4102], ["Si", 0.0, 0.3333, 0.4102], ["C", 1.0, 0.5, 0.3973], ["C", 0.1667, 0.8333, 0.3973], ["C", 0.0, 0.0, 0.3973], ["C", 0.1667, 0.3333, 0.3973], ["C", 0.3333, 0.6667, 0.3973], ["C", 0.3333, 0.1667, 0.3973], ["C", 0.5, 0.5, 0.3973], ["C", 0.6667, 0.8333, 0.3973], ["C", 0.5, 1.0, 0.3973], ["C", 0.6667, 0.3333, 0.3973], ["C", 0.8333, 0.6667, 0.3973], ["C", 0.8333, 0.1667, 0.3973], ["Si", 1.0, 0.5, 0.3581], ["Si", 0.1667, 0.8333, 0.3581], ["Si", 0.0, 0.0, 0.3581], ["Si", 0.1667, 0.3333, 0.3581], ["Si", 0.3333, 0.6667, 0.3581], ["Si", 0.3333, 0.1667, 0.3581], ["Si", 0.5, 0.5, 0.3581], ["Si", 0.6667, 0.8333, 0.3581], ["Si", 0.5, 1.0, 0.3581], ["Si", 0.6667, 0.3333, 0.3581], ["Si", 0.8333, 0.6667, 0.3581], ["Si", 0.8333, 0.1667, 0.3581], ["C", 0.1667, 0.6667, 0.3451], ["C", 0.3333, 0.0, 0.3451], ["C", 0.1667, 0.1667, 0.3451], ["C", 0.3333, 0.5, 0.3451], ["C", 0.5, 0.8333, 0.3451], ["C", 0.5, 0.3333, 0.3451], ["C", 0.6667, 0.6667, 0.3451], ["C", 0.8333, 0.0, 0.3451], ["C", 0.6667, 0.1667, 0.3451], ["C", 0.8333, 0.5, 0.3451], ["C", 0.0, 0.8333, 0.3451], ["C", 0.0, 0.3333, 0.3451], ["H", 0.1667, 0.6667, 0.323], ["H", 0.3333, 0.0, 0.323], ["H", 0.1667, 0.1667, 0.323], ["H", 0.3333, 0.5, 0.323], ["H", 0.5, 0.8333, 0.323], ["H", 0.5, 0.3333, 0.323], ["H", 0.6667, 0.6667, 0.323], ["H", 0.8333, 0.0, 0.323], ["H", 0.6667, 0.1667, 0.323], ["H", 0.8333, 0.5, 0.323], ["H", 0.0, 0.8333, 0.323], ["H", 0.0, 0.3333, 0.323], ["Si", 0.9971, 0.4999, 0.0021], ["Si", 0.1718, 0.8337, 0.9987], ["Si", 0.999, 0.0001, 0.9988], ["Si", 0.1605, 0.3369, 0.9952], ["Si", 0.3354, 0.6688, 0.9999], ["Si", 0.3328, 0.1669, 0.9979], ["Si", 0.5025, 0.499, 0.9989], ["Si", 0.6648, 0.8308, 0.0017], ["Si", 0.5012, 0.0048, 0.9994], ["Si", 0.6676, 0.3351, 0.0024], ["Si", 0.8336, 0.6669, 0.0004], ["Si", 0.8362, 0.1648, 0.0038], ["C", 0.1679, 0.6674, 0.013], ["C", 0.3334, 0.0011, 0.0124], ["C", 0.1655, 0.1693, 0.0102], ["C", 0.3344, 0.4996, 0.0106], ["C", 0.5004, 0.8364, 0.0128], ["C", 0.4986, 0.3322, 0.0128], ["C", 0.6664, 0.6654, 0.0133], ["C", 0.8339, 0.9966, 0.0144], ["C", 0.6685, 0.1682, 0.0135], ["C", 0.8322, 0.5021, 0.0144], ["C", 0.0033, 0.8344, 0.011], ["C", 0.9999, 0.3341, 0.0138], ["Si", 0.1673, 0.6673, 0.0519], ["Si", 0.333, 1.0, 0.0515], ["Si", 0.1664, 0.1676, 0.0506], ["Si", 0.3333, 0.4992, 0.0508], ["Si", 0.4997, 0.8339, 0.0519], ["Si", 0.499, 0.333, 0.0518], ["Si", 0.6661, 0.6658, 0.0521], ["Si", 0.834, 0.9991, 0.0527], ["Si", 0.6665, 0.1669, 0.0525], ["Si", 0.8328, 0.5004, 0.0527], ["Si", 0.0011, 0.8338, 0.0513], ["Si", 0.0009, 0.3336, 0.0523], ["C", 0.1667, 0.5, 0.0649], ["C", 0.3333, 0.8333, 0.0649], ["C", 0.1667, 1.0, 0.0649], ["C", 0.3333, 0.3333, 0.0649], ["C", 0.5, 0.6667, 0.0649], ["C", 0.5, 0.1667, 0.0649], ["C", 0.6667, 0.5, 0.0649], ["C", 0.8333, 0.8333, 0.0649], ["C", 0.6667, 1.0, 0.0649], ["C", 0.8333, 0.3333, 0.0649], ["C", 0.0, 0.6667, 0.0649], ["C", 0.0, 0.1667, 0.0649], ["Si", 0.1667, 0.5, 0.1041], ["Si", 0.3333, 0.8333, 0.1041], ["Si", 0.1667, 1.0, 0.1041], ["Si", 0.3333, 0.3333, 0.1041], ["Si", 0.5, 0.6667, 0.1041], ["Si", 0.5, 0.1667, 0.1041], ["Si", 0.6667, 0.5, 0.1041], ["Si", 0.8333, 0.8333, 0.1041], ["Si", 0.6667, 1.0, 0.1041], ["Si", 0.8333, 0.3333, 0.1041], ["Si", 0.0, 0.6667, 0.1041], ["Si", 0.0, 0.1667, 0.1041], ["C", 0.1667, 0.6667, 0.1171], ["C", 0.3333, 0.0, 0.1171], ["C", 0.1667, 0.1667, 0.1171], ["C", 0.3333, 0.5, 0.1171], ["C", 0.5, 0.8333, 0.1171], ["C", 0.5, 0.3333, 0.1171], ["C", 0.6667, 0.6667, 0.1171], ["C", 0.8333, 0.0, 0.1171], ["C", 0.6667, 0.1667, 0.1171], ["C", 0.8333, 0.5, 0.1171], ["C", 0.0, 0.8333, 0.1171], ["C", 0.0, 0.3333, 0.1171], ["Si", 0.1667, 0.6667, 0.1561], ["Si", 0.3333, 0.0, 0.1561], ["Si", 0.1667, 0.1667, 0.1561], ["Si", 0.3333, 0.5, 0.1561], ["Si", 0.5, 0.8333, 0.1561], ["Si", 0.5, 0.3333, 0.1561], ["Si", 0.6667, 0.6667, 0.1561], ["Si", 0.8333, 0.0, 0.1561], ["Si", 0.6667, 0.1667, 0.1561], ["Si", 0.8333, 0.5, 0.1561], ["Si", 0.0, 0.8333, 0.1561], ["Si", 0.0, 0.3333, 0.1561], ["C", 1.0, 0.5, 0.169], ["C", 0.1667, 0.8333, 0.169], ["C", 0.0, 0.0, 0.169], ["C", 0.1667, 0.3333, 0.169], ["C", 0.3333, 0.6667, 0.169], ["C", 0.3333, 0.1667, 0.169], ["C", 0.5, 0.5, 0.169], ["C", 0.6667, 0.8333, 0.169], ["C", 0.5, 1.0, 0.169], ["C", 0.6667, 0.3333, 0.169], ["C", 0.8333, 0.6667, 0.169], ["C", 0.8333, 0.1667, 0.169], ["Si", 1.0, 0.5, 0.2081], ["Si", 0.1667, 0.8333, 0.2081], ["Si", 0.0, 0.0, 0.2081], ["Si", 0.1667, 0.3333, 0.2081], ["Si", 0.3333, 0.6667, 0.2081], ["Si", 0.3333, 0.1667, 0.2081], ["Si", 0.5, 0.5, 0.2081], ["Si", 0.6667, 0.8333, 0.2081], ["Si", 0.5, 1.0, 0.2081], ["Si", 0.6667, 0.3333, 0.2081], ["Si", 0.8333, 0.6667, 0.2081], ["Si", 0.8333, 0.1667, 0.2081], ["C", 0.1667, 0.6667, 0.2211], ["C", 0.3333, 0.0, 0.2211], ["C", 0.1667, 0.1667, 0.2211], ["C", 0.3333, 0.5, 0.2211], ["C", 0.5, 0.8333, 0.2211], ["C", 0.5, 0.3333, 0.2211], ["C", 0.6667, 0.6667, 0.2211], ["C", 0.8333, 0.0, 0.2211], ["C", 0.6667, 0.1667, 0.2211], ["C", 0.8333, 0.5, 0.2211], ["C", 0.0, 0.8333, 0.2211], ["C", 0.0, 0.3333, 0.2211], ["H", 0.1667, 0.6667, 0.2432], ["H", 0.3333, 0.0, 0.2432], ["H", 0.1667, 0.1667, 0.2432], ["H", 0.3333, 0.5, 0.2432], ["H", 0.5, 0.8333, 0.2432], ["H", 0.5, 0.3333, 0.2432], ["H", 0.6667, 0.6667, 0.2432], ["H", 0.8333, 0.0, 0.2432], ["H", 0.6667, 0.1667, 0.2432], ["H", 0.8333, 0.5, 0.2432], ["H", 0.0, 0.8333, 0.2432], ["H", 0.0, 0.3333, 0.2432], ["Ge", 0.7465, 0.355, 0.8991], ["Ge", 0.4253, 0.892, 0.8299], ["O", 0.9242, 0.0109, 0.7499], ["O", 0.1112, 0.213, 0.6532], ["Ge", 0.5142, 0.9108, 0.7708], ["Ge", 0.0774, 0.0535, 0.6697], ["O", 0.0051, 0.3319, 0.6971], ["O", 0.785, 0.5989, 0.7619], ["O", 0.5138, 0.0302, 0.9658], ["Ge", 0.0491, 0.4429, 0.6692], ["O", 0.7407, 0.0101, 0.9227], ["Ge", 0.0944, 0.5916, 0.8876], ["O", 0.071, 0.8049, 0.7766], ["O", 0.8312, 0.1421, 0.9696], ["N", 0.1406, 0.589, 0.923], ["O", 0.3533, 0.7149, 0.688], ["O", 0.4498, 0.4938, 0.8611], ["O", 0.3431, 0.6836, 0.9662], ["Ge", 0.2227, 0.9745, 0.6236], ["O", 0.7756, 0.3319, 0.8182], ["Ge", 0.6076, 0.216, 0.8348], ["O", 0.3594, 0.9543, 0.8568], ["O", 0.3743, 0.8832, 0.9205], ["O", 0.0943, 0.9785, 0.8491], ["O", 0.5133, 0.4494, 0.6522], ["O", 0.942, 0.1061, 0.8202], ["O", 0.2443, 0.0428, 0.901], ["O", 0.324, 0.6568, 0.5991], ["O", 0.7572, 0.7417, 0.6517], ["Ge", 0.2396, 0.9605, 0.7812], ["O", 0.8233, 0.1559, 0.599], ["O", 0.8442, 0.7042, 0.6012], ["N", 0.3141, 0.9218, 0.6503], ["O", 0.994, 0.518, 0.7801], ["N", 0.5965, 0.1711, 0.9086], ["Ge", 0.8358, 0.1171, 0.7492], ["O", 0.9825, 0.5018, 0.969], ["N", 0.1658, 0.0696, 0.7036], ["O", 0.0955, 0.75, 0.8766], ["N", 0.7053, 0.0481, 0.7781], ["Ge", 0.8392, 0.4744, 0.8431], ["O", 0.9495, 0.7884, 0.7199], ["O", 0.5259, 0.0001, 0.6005], ["Ge", 0.1968, 0.9369, 0.8722], ["O", 0.5342, 0.226, 0.6455], ["O", 0.8788, 0.3319, 0.9248], ["Ge", 0.985, 0.9647, 0.7208], ["O", 0.1668, 0.8367, 0.5991], ["O", 0.9088, 0.4974, 0.7238], ["O", 0.9731, 0.9885, 0.9642], ["O", 0.3162, 0.0459, 0.7497], ["Ge", 0.3895, 0.6219, 0.8641], ["Ge", 0.4935, 0.0655, 0.6616], ["Ge", 0.992, 0.1999, 0.6243], ["O", 0.8254, 0.6546, 0.9662], ["O", 0.7053, 0.8325, 0.817], ["Ge", 0.2596, 0.7441, 0.9432], ["N", 0.913, 0.3078, 0.6443], ["N", 0.1434, 0.3317, 0.602], ["O", 0.4605, 0.2411, 0.8247], ["N", 0.9112, 0.4624, 0.876], ["Ge", 0.6696, 0.9951, 0.6204], ["O", 0.2045, 0.5811, 0.7404], ["O", 0.2263, 0.2859, 0.8318], ["Ge", 0.4158, 0.3802, 0.8319], ["O", 0.6835, 0.3445, 0.6009], ["N", 0.3846, 0.9292, 0.7946], ["Ge", 0.8811, 0.8523, 0.6249], ["O", 0.6705, 0.8475, 0.6011], ["O", 0.219, 0.8292, 0.7082], ["O", 0.4971, 0.7374, 0.7746], ["O", 0.803, 0.4966, 0.649], ["O", 0.4946, 0.4638, 0.6004], ["N", 0.6183, 0.0442, 0.8365], ["Ge", 0.3132, 0.7367, 0.7221], ["Ge", 0.6938, 0.5628, 0.6623], ["O", 0.674, 0.3423, 0.9673], ["Ge", 0.1063, 0.1034, 0.8243], ["Ge", 0.9268, 0.6342, 0.7856], ["Ge", 0.0162, 0.464, 0.7469], ["O", 0.3399, 0.1653, 0.9646], ["N", 0.14, 0.345, 0.9608], ["Ge", 0.3013, 0.0251, 0.714], ["O", 0.698, 0.5517, 0.6994], ["N", 0.3319, 0.1566, 0.6056], ["Ge", 0.8273, 0.6057, 0.7258], ["O", 0.1872, 0.0784, 0.795], ["N", 0.0046, 0.5107, 0.6017], ["Sc", 0.8263, 0.132, 0.6813], ["O", 0.4658, 0.1011, 0.6968], ["O", 0.6704, 0.8329, 0.9677], ["N", 0.0572, 0.9186, 0.6446], ["O", 0.5267, 0.4974, 0.9647], ["Ge", 0.7555, 0.0179, 0.8134], ["O", 0.8871, 0.6259, 0.8216], ["O", 0.7471, 0.0975, 0.7187], ["Ge", 0.6817, 0.5009, 0.9511], ["Ge", 0.1717, 0.5087, 0.6136], ["Sc", 0.5612, 0.9529, 0.8991], ["Ge", 0.4765, 0.3241, 0.6242], ["Ge", 0.8422, 0.4078, 0.6232], ["O", 0.2121, 0.5283, 0.6488], ["Ge", 0.2315, 0.7618, 0.6712], ["O", 0.5041, 0.5147, 0.806], ["O", 0.6587, 0.3556, 0.8619], ["O", 0.2024, 0.5401, 0.8688], ["Sc", 0.6978, 0.181, 0.9457], ["O", 0.5002, 0.7591, 0.8862], ["O", 0.9819, 0.2915, 0.7552], ["Ge", 0.0487, 0.4231, 0.9447], ["O", 0.192, 0.8374, 0.964], ["O", 0.4582, 0.8885, 0.7366], ["N", 0.6353, 0.0261, 0.6558], ["O", 0.0563, 0.6152, 0.6726], ["Ge", 0.8154, 0.9826, 0.9524], ["O", 0.9112, 0.9968, 0.6898], ["O", 0.8518, 0.017, 0.6371], ["N", 0.407, 0.7124, 0.8306], ["Ge", 0.53, 0.6904, 0.8072], ["O", 0.9929, 0.0021, 0.5986], ["O", 0.7096, 0.485, 0.9164], ["Sc", 0.3711, 0.072, 0.9329]]}, "definitions": "The barrier for holes is the channel's valence edge less the insulator's, and that for electrons is the insulator's conduction edge less the channel's. By our own rule, the glass's valence edge passes over one filled level for every 20 anions, which in oxides usually puts it 0.2 to 0.7 eV under the highest, and with nitrogen can put it further. Its conduction edge passes over up to as many empty levels that are spread over fewer than ten atoms.", "run_times": ["r²SCAN and HSE06 on the channel's crystal (8 atoms): 8 s on 16 vCPUs (Intel Xeon).", "melt, quench and vibrations of the glass with PET-MAD, 6 runs (111 atoms): 2,089 to 2,262 s each on 4 vCPUs (AMD EPYC).", "r²SCAN relaxation of the glass in the DFT code, 6 runs (111 atoms): 370 to 761 s each on 16 vCPUs (AMD EPYC, Intel Xeon).", "levels of the glass in the DFT code, once with HSE06 and twice with dielectric-dependent PBE0, 6 runs (111 atoms): 310 to 1,553 s each on 16 vCPUs (AMD EPYC, Intel Xeon).", "melt and quench of the insulator on the channel with PET-MAD, 10 runs (290 atoms): 1,181 to 2,045 s each on 16 vCPUs (AMD EPYC).", "r²SCAN relaxation of the stack in the DFT code, 10 runs (386 atoms): 203 to 824 s each on 16 vCPUs (AMD EPYC, Intel Xeon)."]}